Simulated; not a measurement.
{"formula": "Mg4ZnSe5", "space_group": "R3m", "property": "point defect", "of": {"defect": "Zn on Se's site", "site": ["Se", "3a", 0, 0, 0.9497]}, "method": {"name": "HSE06 supercell at one k-point, with the atoms held where r²SCAN+rVV10 left them after a search in PBEsol, and corrected for its size", "program": "VASP 6.6.1, with our DFT code for the band gap and the permittivities, and pydefect 0.10.1 for the correction", "known_error": "This sort of defect wasn't checked systematically, but donors' levels deeper than 0.1 eV were 0.3 eV from measured ones on average, and anion vacancies' 0.5 eV."}, "notes": ["The remaining notes are on the crystal's structure and ground state.", "The gap in r²SCAN+rVV10 is typically 20 to 30% too narrow, by our tests."], "caution": "Some of these results are doubtful; see the notes after them.", "structure": {"cell": {"a": 4.146, "c": 50.966}, "sites": [["Mg", "3a", 0, 0, 0], ["Mg", "3a", 0, 0, 0.1979], ["Mg", "3a", 0, 0, 0.4011], ["Mg", "3a", 0, 0, 0.5989], ["Zn", "3a", 0, 0, 0.7994], ["Se", "3a", 0, 0, 0.1475], ["Se", "3a", 0, 0, 0.3508], ["Se", "3a", 0, 0, 0.5486], ["Se", "3a", 0, 0, 0.7514], ["Se", "3a", 0, 0, 0.9497]], "relaxed_in": "r²SCAN+rVV10", "starting_structure": "a calculated one from the Alexandria database"}, "values": {"host_band_gap_eV": 3.05, "stable_charges": [2, 0], "further_charges_may_be_stable": true, "transition_levels": [{"charges": "+2/0", "above_valence_band_eV": 2.14, "below_conduction_band_eV": 0.91}]}, "ground_state": {"method": "r²SCAN+rVV10", "program": "our DFT code", "energy_above_hull_meV_per_atom": 30, "magnetic_order": "none"}, "notes_on_the_results": {"notes": ["Charges from +2 to −4 were calculated, in a supercell of 70 atoms whose images lie 11.0 Å apart. There, at one mean-value k-point, away from Γ, VASP relaxed 25 defect structures with PBEsol, and then, with r²SCAN+rVV10, the best at each charge that the defect held. A relaxation stops, often at its first step in the second functional, once it is predicted to gain under 4 meV more in the first or 8 meV in the second, and that gain is counted. One that runs out of steps may have up to 50 meV left. The size correction (after Kumagai and Oba) uses a static permittivity of 7.0 to 7.3 by axis. Of three sites it is on the one that is lowest at a charge of −4, by 1.05 and 1.06 eV in PBEsol. Its other charges were started only there, and on another site its levels may differ. Of the five sites that Se has, only three were calculated.", "VASP then ran HSE06 on four of the defect's structures and on the perfect cell, with the atoms held. Those are the states that were stable in r²SCAN or might become so, and the hybrid hasn't tested any other charge. The valence-band top is the perfect cell's highest level, moved by r²SCAN's step from its k-point to the true top, and the gap of 3.0 eV is HSE06's by our DFT code.", "As the Fermi level rises through the gap, the defect's charge seems to go from +2 to 0. (+2/0) lies 2.14 eV above the valence-band top and 0.91 eV below the conduction-band bottom. It takes more than one electron at once, but there the charge +1 lies 0.07 eV higher, so near that a negative U isn't shown. No negative state was found to be stable in the gap (though the crossing (0/−1) lies only 0.03 eV inside the conduction band).", "Counting from the valence-band top, the study from r²SCAN+rVV10's energies, in the same gap, has (+2/0) at 2.04 eV.", "At a charge of 0, with two unpaired electrons and 41% of the atoms' spin on one Zn, it has 4 Mg at 2.64 to 2.73 Å, where Se had 4 Mg at 2.56 Å, and lies 0.4 Å off the site. At a charge of +2, it has 3 Se at 2.70 to 2.76 Å and 3 Mg at 2.79 to 2.83 Å, where Se had 4 Mg at 2.56 Å (of which 1 Mg is now 5.03 Å away), and lies 2.0 Å off the site.", "Each charge's spin was chosen at a k-point that splits degenerate levels, and in PBEsol unless another came close there, so a higher one may be the true one. At a charge of +2 it has moved so far that it is really an interstitial beside a vacancy. Only the nearest neighbours are listed, so longer bonds may be left out.", "The study in r²SCAN has these doubts, which the hybrid hasn't tested. A separate search, for the crystal's doping limits, found this defect lower, with a formation energy at the valence-band top of 6.70 eV at a charge of −1, though perhaps on another site. So a stable charge or a level may be missing or wrong here.", "In r²SCAN another spin lay about as low at a charge of 0. The hybrid wasn't run with that spin, so such a charge may be more stable than it seems here.", "HSE06 often makes so wide a gap too narrow, by a few tenths of an eV or, in the widest, by over 2 eV, so levels may lie further from one edge or both than is given, and one just inside the true gap may be missed."]}, "run_times": {"this_property": ["Our DFT code, r²SCAN single point, 2 runs (10 atoms): 6 s (49 k-points) and 10 s (196 k-points) on 4 vCPUs (AMD EPYC 9R45).", "Our DFT code, r²SCAN single point with band energies, 3 runs (10 atoms): from 6 s (49 k-points, bands at 3 k-points) to 13 s (49 k-points, bands at 28 k-points) on 4 vCPUs, summing to 28 s.", "Our DFT code, HSE06 single point (10 atoms, 49 k-points): 31 s on 16 vCPUs (Intel Xeon).", "Our DFT code, r²SCAN DFPT Γ-point phonons, permittivity and Born charges with their ground state (10 atoms, 100 k-points, further k-points of its own for the field's response): 3.6 min on 4 vCPUs (Intel Xeon).", "pydefect, finite-size charge corrections, 26 runs: 1 to 3 s each on 4 vCPUs, summing to 57 s.", "Its runs, timed or not, include those on the perfect crystal, and the semilocal search for the defect's structures."]}}